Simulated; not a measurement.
{"formula": "Ni3Zn2Sb", "space_group": "P-3m1", "property": "relaxed structure and formation energy", "method": {"name": "r²SCAN", "program": "dft", "known_error": "On alloys and other crystals with few anions or none in our tests, it missed measured formation enthalpies by 0.05 eV per atom and volumes by 1.5% on average. Its competing phases and elements may have used any of our builds. Put on one zero, their energies agreed within 0.13 meV per atom in nine of ten, but about one magnetic run in fifty ended in another state."}, "notes": ["A learned potential took the relaxation's first steps, and DFT finished it. No distortion of lower symmetry was looked for, except any that an order of spins or orbitals brings, so the crystal may be unstable against one.", "The values with spin–orbit coupling rest on a further run, with no atom moved. All the others leave it out.", "The hull is built from a list of measured and predicted phases of these elements, in the same method. Most of those were relaxed by a learned potential and then loosely by DFT, which in a few left the potential's cell as it was.", "In our tests the cohesive energies of 22 transition metals missed by 0.4 eV per atom on average, and a compound carries its elements' errors in proportion.", "The states at the Fermi level are averaged over about 0.1 eV.", "A label such as Ni1 counts that element's sites, in the structure's order.", "The formation energy is relative to ferromagnetic fcc Ni, hcp Zn and rhombohedral Sb.", "Our list of phases has no other structure of this formula, so none was compared."], "structure": {"cell": {"a": 4.169, "c": 5.159}, "sites": [["Ni", "1a", 0, 0, 0], ["Ni", "2d", "1/3", "2/3", 0.3376], ["Zn", "2d", "1/3", "2/3", 0.8612], ["Sb", "1b", 0, 0, 0.5]], "relaxed_in": "r²SCAN", "before_relaxation": {"source": "a calculated one from the Alexandria database", "space_group": "P-3m1", "cell": {"a": 4.244, "c": 5.181}, "sites": [["Ni", "1a", 0, 0, 0], ["Ni", "2d", "1/3", "2/3", 0.3433], ["Zn", "2d", "1/3", "2/3", 0.8619], ["Sb", "1b", 0, 0, 0.5]]}}, "values": {"formation_energy_eV_per_atom": -0.155, "energy_above_hull_meV_per_atom": 99, "cohesive_energy_eV_per_atom": 3.4, "band_gap_eV": 0.0, "states_at_fermi_level_per_eV_per_atom": 0.44, "unenhanced_sommerfeld_coefficient_mJ_per_K2_per_mol_of_atoms": 1.04, "density_g_per_cm3": 9.16, "volume_Å3_per_atom": 12.94, "magnetic_order": "none", "formation_energy_with_spin_orbit_eV_per_atom": -0.152, "band_gap_with_spin_orbit_eV": 0.0, "states_at_fermi_level_with_spin_orbit_per_eV_per_atom": 0.44, "dimensions_of_bonding": 3, "is_polar": false, "nearest_neighbours_Å": {"Ni–Zn": 2.46, "Ni–Sb": 2.55}, "neighbours": {"Ni1": "6 Zn at 2.51 Å, 2 Sb at 2.58 Å and 6 Ni at 2.97 Å", "Ni2": "5 Zn (1 at 2.46, 3 at 2.62 and 1 at 2.70 Å), 3 Sb at 2.55 Å and 6 Ni (3 at 2.93 and 3 at 2.97 Å)", "Zn": "8 Ni at 2.46 to 2.70 Å and 3 Zn at 2.80 Å", "Sb": "8 Ni (6 at 2.55 and 2 at 2.58 Å) [cube]"}, "shortest_distances_of_other_pairs_Å": {"Zn–Sb": 3.04}, "lowest_mixture_of_other_formulas": [{"formula": "NiZn", "space_group": "P4/mmm", "share_of_atoms": 0.667, "formation_energy_eV_per_atom": -0.254, "structure_is_from": "the Materials Project"}, {"formula": "NiSb", "space_group": "P6_3/mmc", "share_of_atoms": 0.333, "formation_energy_eV_per_atom": -0.255, "structure_is_from": "the Materials Project"}], "energy_above_that_mixture_meV_per_atom": 99}, "notes_on_the_results": {"notes": ["No lower state came from starting with parallel spins."]}, "run_times": {"relaxation_and_ground_state": ["The learned potential PET-OMat, first guess at the structure, which DFT may not use (6 atoms): 10 s on 4 vCPUs (AMD EPYC).", "r²SCAN single point, 5 runs (6 atoms): from 13 s (525 k-points, light settings) to 23 s (1,152 k-points) on 4 vCPUs (Intel Xeon), summing to 89 s.", "r²SCAN relaxation (6 atoms, 525 k-points, 7 steps): 21 s on 4 vCPUs (Intel Xeon).", "r²SCAN single point with band energies (6 atoms, 800 k-points, bands at 330 k-points): 25 s on 4 vCPUs (Intel Xeon).", "r²SCAN single point with density of states (6 atoms, 288 k-points, 2,304-point k-mesh for the density of states): 19 s on 4 vCPUs (Intel Xeon).", "r²SCAN+SOC single point with density of states (6 atoms, 288 k-points, 2,304-point k-mesh for the density of states): 11 s on 16 vCPUs (AMD EPYC).", "Together these used 14 vCPU-minutes."]}}